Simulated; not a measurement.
{"formula": "LaBiO2Se", "space_group": "P2_1/m", "property": "large polarons", "method": {"name": "r²SCAN, by Fröhlich's model and Feynman's solution of it, from the band masses, the Born charges and the vibrations at Γ", "program": "dft", "known_error": "In our tests on six simple semiconductors and halides, the electrons' coupling lay within 20% of the value that follows from measurements in five (listed by Devreese, arXiv:cond-mat/0004497) and was half of it in CuCl (whose measured phonon we took from memory), and holes, edges of d or f bands and compounds of Pb, Bi or Po weren't tested."}, "notes": ["Spin–orbit coupling is left out. Where an edge is made of the levels of Bi or Se, other than s levels, it can change that carrier's mass severalfold, and the other values change with the mass.", "Masses are in electron masses, at the polar phonons' energy from each band edge, and α is the Fröhlich coupling. The model leaves out short-range forces, which can trap a carrier whatever its α.", "Here k is in the reciprocal vectors of the cell that is given.", "The remaining notes are on the crystal's structure and ground state.", "Without spin–orbit coupling, the gap in r²SCAN of a compound of Pb, Bi or Po can be far wider than the real one, as it is in PbTe and Bi₂Te₃.", "With spin–orbit coupling a gap in r²SCAN is usually too narrow, so it needn't be nearer the real one than the gap without."], "structure": {"cell": {"a": 6.844, "b": 4.105, "c": 7.88, "beta": 106.61}, "sites": [["La", "2e", 0.1889, 0.25, 0.4151], ["Bi", "2e", 0.1869, 0.25, 0.9308], ["O", "2e", 0.0071, 0.25, 0.6341], ["O", "2e", 0.9786, 0.25, 0.1107], ["Se", "2e", 0.5573, 0.25, 0.753]], "relaxed_in": "r²SCAN", "starting_structure": "a calculated one from the Alexandria database"}, "values": {"electron_frohlich_coupling": 2.19, "electron_polaron_binding_meV": 89, "electron_polaron_mass_m_e": 1.4, "hole_frohlich_coupling": 3.04, "hole_polaron_binding_meV": 125, "hole_polaron_mass_m_e": 3.2, "mean_longitudinal_polar_phonon_meV": 39}, "ground_state": {"method": "r²SCAN", "program": "dft", "energy_above_hull_meV_per_atom": 48, "magnetic_order": "none"}, "notes_on_the_results": {"notes": ["ε∞ is 6.51 and ε₀ is 28.8, and 1/ε∞ − 1/ε₀, as a mean over directions, is 0.119. The longitudinal polar modes that screen most lie between 15 and 62 meV. One mean stands for them only roughly.", "Electrons, at a point near k = (0.42, 0.42, 0.23): the conductivity mass is 0.89, and α uses ⟨√m⟩² = 0.92. Summed over the polar modes, α is 2.19, and with a mean phonon of 39 meV the length √(ħ/2mω) is 10.3 Å. The polaron is bound by 88.7 meV, and its mass is 1.4. With the band's anisotropy, the coupling adds to the polaron's mass, to first order, as α = 2.47 would in a round band. By direction and band, the masses run from about 0.47 to 1.5 or more, so one mass stands for them only roughly. Another valley at the zone-boundary point k = (0, 0, 0.5), 0.15 eV further from the gap, is left out.", "Holes, at the zone-boundary point k = (0.5, 0, 0): the conductivity mass is 1.1, and α uses ⟨√m⟩² = 1.8. Summed over the polar modes, α is 3.04, and with a mean phonon of 39 meV the length √(ħ/2mω) is 7.3 Å. The polaron is bound by 125 meV, and its mass is 3.2. With the band's anisotropy, the coupling adds to the polaron's mass, to first order, as α = 4.95 would in a round band. By direction and band, the masses run from about 0.39 to 16 or more, so one mass stands for them only roughly. Another valley at a point near k = (0, 0.26, 0), 0.06 eV further from the gap, is left out.", "Each band within 0.12 eV of an edge is calculated out to 0.4 Å⁻¹ from it, and interpolated smoothly between the calculated directions. The conductivity mass is from the carriers' mean squared speed in those bands, by Boltzmann's weights. Their kT is set to two fifths of the phonons' energy, so that a parabolic band's current would be carried at that energy.", "For the coupling and the range of masses, a band is taken as a parabola in each direction, which understates α and the polaron's mass where it flattens further out. Where it doesn't reach the phonons' energy, the parabola is fitted where it comes nearest to that, and is rough. In the coupling, a split-off band counts by its Boltzmann factor at 300 K, or is left out if it's over 0.04 eV away and flat in some direction. A polaron's mass is the conductivity mass times the factor that Feynman's whole solution gives for the ellipsoid that best fits its band.", "The remaining notes are on the crystal's structure and ground state.", "The crystal lies 48 meV per atom above another structure of this formula, one from our own calculations in space group Cmcm."]}, "run_times": {"this_property": ["r²SCAN DFPT Γ-point phonons, permittivity and Born charges with their ground state (10 atoms, 72 k-points, further k-points of its own for the field's response): 65 s on 16 vCPUs (Intel Xeon).", "r²SCAN single point with band energies, 2 runs (10 atoms, 48 k-points): 11 s (bands at 105 k-points) and 21 s (bands at 393 k-points) on 16 vCPUs (Intel Xeon).", "r²SCAN single point with band energies, 7 runs (10 atoms, 48 k-points): from 6 s (bands at 1 k-point) to 18 s (bands at 15 k-points) on 4 vCPUs (Intel Xeon), summing to 85 s.", "r²SCAN single point with band energies (10 atoms, 48 k-points, bands at 169 k-points): 21 s on 4 vCPUs (Intel Xeon).", "Together these used 33 vCPU-minutes."]}}